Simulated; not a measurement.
{"formula": "Mg4TaPd15", "space_group": "P4/mmm", "property": "Bader charges", "method": {"name": "r²SCAN, with Bader's analysis of the density", "program": "our DFT code", "known_error": "In our tests on over 100 crystals, our DFT code's and VASP's mean charges of an element differed by 0.01 e in the median, and by about 0.3 e at most, in perchlorates, where our DFT code's match a calculation with all the electrons."}, "notes": ["Sites are numbered by element in the order of the structure's list, and are given only where an element's atoms differ by 0.05 e or more.", "A Bader charge is not an oxidation state: in a salt it's usually smaller, and in an alloy it also counts how the atoms share the space.", "Our own script averages the atoms' charges, and gives any maximum of the density on a bond between two like atoms of a non-metal or metalloid to those atoms.", "Electrons between the atoms, as in an electride, count as an atom's unless the density has a maximum there.", "The values leave out spin–orbit coupling."], "values": {"mean_charges_e": {"Mg": 1.62, "Ta": 1.65, "Pd": -0.54}, "charges_of_unlike_sites_e": {"Pd1": -0.46, "Pd2": -0.53, "Pd3": -0.6, "Pd4": -0.54, "Pd5": -0.53, "Pd6": -0.56}, "mean_basin_volumes_Å3": {"Mg": 5.4, "Ta": 12.7, "Pd": 18.0}}, "structure": {"cell": {"a": 3.932, "c": 19.666}, "sites": [["Mg", "2g", 0, 0, 0.2011], ["Mg", "2g", 0, 0, 0.3994], ["Ta", "1a", 0, 0, 0], ["Pd", "1c", 0.5, 0.5, 0], ["Pd", "2e", 0, 0.5, 0.5], ["Pd", "2h", 0.5, 0.5, 0.1989], ["Pd", "2h", 0.5, 0.5, 0.4008], ["Pd", "4i", 0, 0.5, 0.0967], ["Pd", "4i", 0, 0.5, 0.3001]], "relaxed_in": "r²SCAN", "starting_structure": "a calculated one from the Alexandria database"}, "ground_state": {"method": "r²SCAN", "program": "our DFT code", "energy_above_hull_meV_per_atom": 16, "magnetic_order": "none"}, "run_times": {"this_property": ["Our DFT code, r²SCAN single point with Bader charges (20 atoms, 864 k-points): 53 s on 16 vCPUs (Intel Xeon)."]}}